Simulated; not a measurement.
{"formula": "MgAl10O16", "space_group": "R3m", "property": "refractive index and optical absorption", "method": {"name": "r²SCAN by independent particles, moved to HSE06's gap, without excitons, local fields, phonons or spin–orbit coupling", "program": "dft", "known_error": "In our tests on 54 crystals with direct gaps over 1.2 eV, it missed the refractive index measured below the gap by 3% on average, while Abbe numbers were about a quarter too high, and absorption near the edge was often only half the measured."}, "notes": ["But for a few atoms, the crystal's cell is nearly 2 copies of a smaller one. The smaller cell's bands and phonon branches are folded into this one's zone, so a gap may be direct, or a state or mode lie at Γ, only by that folding.", "The onsets share the error of HSE06's gap. In our tests on 19 crystals other than halides to which it gave over 6 eV, HSE06 missed the measured gap, mostly an edge of absorption, by 0.65 eV on average, and was usually too narrow.", "The remaining notes are on the crystal's structure and ground state.", "The gap in r²SCAN is typically 20 to 30% too narrow, by our tests."], "values": {"refractive_index_at_long_wavelengths": 1.68, "electronic_permittivity": 2.82, "refractive_index_at_589_nm": 1.69, "birefringence_at_long_wavelengths": 0.009, "birefringence_at_589_nm": 0.008, "abbe_number": 82, "onset_of_direct_absorption_at_1_per_μm_eV": 6.98, "onset_above_band_gap_eV": 0.41, "onset_of_direct_absorption_at_10_per_μm_eV": 7.99, "direct_absorption_at_589_nm_per_μm": 0, "efficiency_of_an_ideal_solar_cell_0.5_μm_thick_by_direct_absorption_percent": 0.0}, "measured": ["Measured on MgAl10O16 (spinel, Fd-3m): refractive index 1.729 (at 589 nm, synthetic).", "Measured on MgAl10O16 (spinel, Fd-3m): refractive index 1.729 (at 589 nm, synthetic, MgO.5Al2O3)."], "structure": {"cell": {"a": 5.659, "c": 27.114}, "sites": [["Mg", "3a", 0, 0, 0.0002], ["Al", "3a", 0, 0, 0.1186], ["Al", "3a", 0, 0, 0.3121], ["Al", "3a", 0, 0, 0.5], ["Al", "3a", 0, 0, 0.6207], ["Al", "9b", 0.1613, 0.8387, 0.8894], ["Al", "9b", 0.168, 0.832, 0.3964], ["O", "3a", 0, 0, 0.1873], ["O", "3a", 0, 0, 0.4344], ["O", "3a", 0, 0, 0.6873], ["O", "3a", 0, 0, 0.9275], ["O", "9b", 0.1542, 0.8458, 0.2675], ["O", "9b", 0.1654, 0.8346, 0.7625], ["O", "9b", 0.1659, 0.8341, 0.5237], ["O", "9b", 0.1871, 0.8129, 0.0214]], "relaxed_in": "r²SCAN", "starting_structure": "a calculated one from the Materials Project"}, "ground_state": {"method": "r²SCAN", "program": "dft", "energy_above_hull_meV_per_atom": 29, "magnetic_order": "none"}, "notes_on_the_results": {"notes": ["Every transition is moved up by 1.04 eV, which makes the least direct gap 6.69 eV, as in HSE06. The band gap in HSE06 is 6.57 eV, and without phonons nothing is absorbed between the two.", "The transition across r²SCAN's least direct gap, at Γ, is weak: its Kane energy 2|p|²/m is 0.12 eV, as a mean over polarisations (0.18 across c and 0.00 along c). That is summed over the 2 transitions within about 0.03 eV of the lowest. The first transition at that point whose mean Kane energy is 1 eV or more lies 0.25 eV higher.", "Some polarisation reaches 1 per μm at 6.95 eV, and at 7.09 eV all of them do, a spread of 0.15 eV. By axis, it is first reached at 7.09 eV across c and 6.95 eV along c.", "Up to 14 eV, the mean ε₂, smoothed, has peaks of 3.3 at 11.8 eV and 3.3 at 12.9 eV."]}, "run_times": {"this_property": ["HSE06 single point with band energies (27 atoms, 25 k-points, bands at 1 k-point): 31 s on 16 vCPUs (AMD EPYC).", "r²SCAN single point with independent-particle optics, 2 runs (27 atoms, 64 k-points): 10 s (1 k-point for the optics, 47 empty bands) and 3.7 min (67 empty bands) on 4 vCPUs (AMD EPYC).", "Together these used 24 vCPU-minutes."]}}